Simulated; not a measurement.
{"formula": "Sr2YInS5", "space_group": "Cmc2_1", "property": "spin–orbit splittings at the band edges", "method": {"name": "r²SCAN with spin–orbit coupling", "program": "dft", "known_error": "In our tests on 11 semiconductors with no atom heavier than tellurium, r²SCAN's split-off energies were typically 5% under the measured ones (in Carrier and Wei, arXiv:cond-mat/0403409), while its gaps are usually too narrow, and its spin splittings have had only one test against measurement (Sakano et al., arXiv:1205.3005)."}, "notes": ["The bands, and so the gap, were made self-consistent with spin–orbit coupling, with no atom moved.", "Coordinates of k are in the reciprocal axes of the conventional cell.", "The remaining notes are on the crystal's structure and ground state.", "The gap in r²SCAN is typically 20 to 30% too narrow, by our tests."], "structure": {"cell": {"a": 4.039, "b": 17.176, "c": 12.698}, "sites": [["Sr", "4a", 0, 0.1121, 0], ["Sr", "4a", 0, 0.1388, 0.3823], ["Y", "4a", 0, 0.2134, 0.6734], ["In", "4a", 0, 0.4722, 0.2364], ["S", "4a", 0, 0.052, 0.6291], ["S", "4a", 0, 0.2846, 0.0284], ["S", "4a", 0, 0.3162, 0.3161], ["S", "4a", 0, 0.3691, 0.6879], ["S", "4a", 0, 0.4918, 0.9191]], "relaxed_in": "r²SCAN", "starting_structure": "a calculated one from the Alexandria database"}, "values": {"r²SCAN_gap_without_the_coupling_eV": 2.3, "r²SCAN_gap_with_the_coupling_eV": 2.29, "valence_top_at": "near k = (0, 0.08, 0)", "conduction_bottom_at": "Γ", "valence_spin_splitting_meV": 9, "valence_spin_splitting_coefficient_α_eV_Å": 0.17, "conduction_spin_splitting_meV": 0, "conduction_spin_splitting_coefficient_α_eV_Å": "under 0.05"}, "ground_state": {"method": "r²SCAN", "program": "dft", "energy_above_hull_meV_per_atom": 14, "magnetic_order": "none"}, "notes_on_the_results": {"notes": ["Without the coupling, neither edge is a threefold level that lies clear of the other bands, so no split-off energy is given.", "Spins at the valence edge: the band's two branches lie 9.1 meV apart. The edge lies 0.031 Å⁻¹ from Γ, where time reversal makes them meet, and 3.2 meV higher than the band there. Near Γ they part by 2αk, with a linear coefficient α of 0.17 eV Å along [0 1 0] and next to nothing across it. The spins keep mostly to one axis, along [1 0 0]. Their component along it makes up 100% of their squared length, with each direction of k weighted by its splitting squared. Rashba's pattern makes up 49% of the spins' squared length, with the same weights.", "Spins at the conduction edge: the band's two branches lie within 1 meV of each other. Near Γ they have no splitting that is linear in k, or one with a coefficient under 0.05 eV Å. The fit gives about 0.014, which is too small to be resolved here."]}, "run_times": {"this_property": ["r²SCAN+SOC single point with band energies (18 atoms, 24 k-points, with a search for the band edges over many further k-points): 2.5 min on 16 vCPUs (AMD EPYC)."]}}